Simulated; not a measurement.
{"formula": "CaMnO2", "space_group": "Fd-3m", "property": "band gap", "method": {"name": "HSE06, without phonons or spin–orbit coupling", "program": "dft", "known_error": "In our tests on eight chalcogenides of divalent manganese, HSE06 missed the measured gap by 0.3 eV on average, and was about 1 eV too narrow in the one oxide."}, "notes": ["Whether the gap is direct is judged in the zone of the magnetic cell, which is twice as large as the crystal's primitive cell and folds its bands.", "Excitations within a partly filled d shell can absorb light far below this gap.", "The remaining notes are on the crystal's structure and ground state.", "r²SCAN+U can choose the wrong magnetic order, or give one to a crystal that really has none."], "structure": {"origin_choice": 2, "cell": {"a": 9.235}, "sites": [["Ca", "16c", 0, 0, 0], ["Mn", "16d", 0.5, 0.5, 0.5], ["O", "32e", 0.2543, 0.2543, 0.2543]], "relaxed_in": "r²SCAN+U (U = 1.7 eV on Mn)", "starting_structure": "a calculated one from the Materials Project"}, "values": {"band_gap_eV": 3.9, "gap_type": "indirect", "least_direct_gap_eV": 4.19, "sizes_of_the_largest_moments_within_atomic_spheres_μB": {"Mn": 4.32}}, "ground_state": {"method": "r²SCAN+U", "program": "dft", "energy_above_hull_meV_per_atom": 24, "band_gap_eV": 3.06, "magnetic_order": "antiferromagnetic"}, "run_times": {"this_property": ["HSE06 single point with band energies (32 atoms, 18 k-points, bands at 5 k-points, spin-polarised): 64 s on 16 vCPUs (AMD EPYC)."]}}